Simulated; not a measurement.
{"formula": "LuSCl", "space_group": "Pmmn", "property": "refractive index and optical absorption", "method": {"name": "r²SCAN+rVV10 by independent particles, moved to HSE06's gap, without excitons, local fields, phonons or spin–orbit coupling", "program": "dft", "known_error": "In our tests on 54 crystals with direct gaps over 1.2 eV, it missed the refractive index measured below the gap by 3% on average, while Abbe numbers were about a quarter too high, and absorption near the edge was often only half the measured."}, "notes": ["Local fields would lower the index and the absorption most for light polarised perpendicular to its layers. In our tests on four layered semiconductors, that index less the one within the layers was 0.2 to 0.6 too high, so a large birefringence may be half the real one, and a small one many times too small or of the wrong sign.", "The onsets share the error of HSE06's gap. In our tests on 150 semiconductors to which it gave 1 to 4 eV, HSE06 missed the measured gap by 0.3 eV on average, and was up to about 1 eV too narrow in ionic ones.", "The remaining notes are on the crystal's structure and ground state.", "The gap in r²SCAN+rVV10 is typically 20 to 30% too narrow, by our tests."], "caution": "The crystal's structure or ground state is in some doubt; see the notes after the results.", "values": {"refractive_index_at_long_wavelengths": 2.11, "electronic_permittivity": 4.46, "refractive_index_at_589_nm": 2.18, "refractive_index_at_589_nm_by_polarisation": {"along a": 2.18, "along b": 2.29, "along c": 2.08}, "birefringence_at_long_wavelengths": 0.17, "birefringence_at_589_nm": 0.211, "abbe_number": 21, "onset_of_direct_absorption_at_1_per_μm_eV": 4.62, "onset_above_band_gap_eV": 0.76, "onset_of_direct_absorption_at_10_per_μm_eV": 4.68, "direct_absorption_at_589_nm_per_μm": 0, "efficiency_of_an_ideal_solar_cell_0.5_μm_thick_by_direct_absorption_percent": 0.0}, "structure": {"origin_choice": 2, "cell": {"a": 3.858, "b": 5.252, "c": 7.427}, "sites": [["Lu", "2a", 0.25, 0.25, 0.1488], ["S", "2b", 0.25, 0.75, 0.1018], ["Cl", "2b", 0.25, 0.75, 0.6171]], "relaxed_in": "r²SCAN+rVV10", "starting_structure": "a calculated one, made by putting other elements into a structure from the Materials Project or the Crystallography Open Database and relaxing it with the learned potential PET-OMat"}, "ground_state": {"method": "r²SCAN+rVV10", "program": "dft", "energy_above_hull_meV_per_atom": 0, "magnetic_order": "none"}, "notes_on_the_results": {"notes": ["Every transition is moved up by 0.70 eV, which makes the least direct gap 3.86 eV, as in HSE06. That is also its band gap.", "The transition across r²SCAN+rVV10's least direct gap, at Γ, is forbidden or nearly so: its Kane energy 2|p|²/m is under 0.01 eV. The first transition at that point whose mean Kane energy is 1 eV or more lies 0.85 eV higher.", "Direct absorption that is under 1 per μm, but can still matter in a thick piece, begins at the least direct gap of 3.86 eV.", "The polarisations' onsets lie close together: their spread, from where one reaches 1 per μm to where all do, is 0.04 eV.", "Up to 11 eV, the mean ε₂, smoothed by 0.1 eV, has peaks of 6.1 at 4.9 eV, 5.2 at 7.3 eV and 6.5 at 9.6 eV.", "The remaining notes are on the crystal's structure and ground state.", "Learned potentials relaxed some other structures of this formula and put them higher, and DFT didn't calculate them, so one may still be lower."]}, "run_times": {"this_property": ["HSE06 single point with band energies (6 atoms, 32 k-points, bands at 1 k-point): 9 s on 16 vCPUs (AMD EPYC).", "r²SCAN+rVV10 single point with independent-particle optics (6 atoms, 108 k-points, 77 bands, k·p interpolation between the k-points): 42 s on 4 vCPUs (AMD EPYC).", "r²SCAN+rVV10 single point with independent-particle optics (6 atoms, 108 k-points, 1 k-point for the optics, 23 empty bands): 12 s on 4 vCPUs (AMD EPYC).", "Together these used 6.0 vCPU-minutes."]}}